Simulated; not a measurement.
{"formula": "Ba3MgTa2O9", "space_group": "P-3m1", "property": "relaxed structure and ground state", "method": {"name": "BEEF-vdW", "program": "VASP 6.6.1", "in_general": "The crystal is relaxed with density functional theory in VASP, a plane-wave PAW code, using BEEF-vdW, a nonlocal van der Waals functional that was trained on molecules, solids and surfaces, with spin. DFT starts from a learned potential's guess (PET-MAD or PET-OMat) where that lies near the starting structure, and from the starting structure too where the guess goes far. A few collinear magnetic orders are tried wherever a moment survives, and the relaxation keeps the starting symmetry unless such an order lowers it. All this is at 0 K, for perfectly ordered crystals, without zero-point energy, spin–orbit coupling or a Hubbard U. VASP gives the energies, forces and stresses, and our own optimiser moves the atoms and the cell, with the stress corrected for the finite cutoff."}, "structure": {"cell": {"a": 5.842, "c": 7.176}, "sites": [["Ba", "1a", 0, 0, 0], ["Ba", "2d", "1/3", "2/3", 0.3347], ["Mg", "1b", 0, 0, 0.5], ["Ta", "2d", "1/3", "2/3", 0.8228], ["O", "3e", 0.5, 0, 0], ["O", "6i", 0.1723, 0.8277, 0.6757]], "relaxed_in": "BEEF-vdW", "starting_structure": "a measured one from the Crystallography Open Database", "before_relaxation": {"space_group": "P-3m1", "cell": {"a": 5.774, "c": 7.094}, "sites": [["Ba", "1a", 0, 0, 0], ["Ba", "2d", "1/3", "2/3", 0.335], ["Mg", "1b", 0, 0, 0.5], ["Ta", "2d", "1/3", "2/3", 0.8224], ["O", "3e", 0.5, 0, 0], ["O", "6i", 0.1708, 0.8292, 0.6748]]}}, "values": {"volume_Å3_per_atom": 14.14, "density_g_per_cm3": 7.38, "formation_energy_eV_per_atom": -3.075, "band_gap_eV": 3.45, "least_direct_gap_eV": 3.63, "magnetic_order": "none"}, "measured": ["Measured at an unlisted temperature: a = 5.774 Å and c = 7.094 Å (Lufaso, Chemistry of Materials, 2004; COD 4000400). The relaxed volume is 3.5% larger. In the measured cell, the relaxed fractional coordinates put every atom within 0.02 Å of its measured place."], "notes_on_the_results": {"notes": ["Relaxed Ba₃MgTa₂O₉: space group P-3m1, 15 atoms in the primitive cell, 14.14 Å³ per atom, 7.38 g/cm³", "Neighbours: Ba1 has 12 O (6 at 2.91 and 6 at 2.92 Å) [BaO₁₂ cuboctahedron]. Ba2 has 12 O (6 at 2.92 and 6 at 2.94 Å) [BaO₁₂ cuboctahedron]. Mg has 6 O at 2.15 Å [MgO₆ octahedron]. Ta has 6 O (3 at 1.94 and 3 at 2.11 Å) [TaO₆ octahedron]. O1 has 2 Ta at 2.11 Å (180° apart) and 4 Ba (2 at 2.92 and 2 at 2.94 Å). O2 has 1 Ta at 1.94 Å, 1 Mg at 2.15 Å and 4 Ba (1 at 2.91, 2 at 2.92 and 1 at 2.94 Å). The shortest Ba–Ta distance is 3.50 Å and Ba–Mg 3.58 Å.", "Formation energy: −3.075 eV per atom, from bcc Ba (space group Im-3m), hcp Mg (space group P6_3/mmc), bcc Ta (space group Im-3m) and O₂ molecules.", "Magnetism: no moments survive from a start with parallel spins.", "Band gap (BEEF-vdW): 3.45 eV, indirect, from A to Γ. The least direct gap is 3.63 eV, at a point near k = (0, 0, 0.1). Here k is in the reciprocal axes of the conventional cell."]}, "run_times": {"this_calculation": ["VASP, BEEF-vdW single point, 2 runs (15 atoms): 45 s (18 k-points, spin-polarised, light settings) and 95 s (5×5×5 k-mesh) on 32 vCPUs (AMD EPYC).", "The learned potential PET-OMat, finite-difference Hessian to precondition DFT's relaxation (15 atoms): 12 s on 4 vCPUs (AMD EPYC).", "VASP, BEEF-vdW relaxation (15 atoms, 18 k-points, 3 steps): 3.9 min on 32 vCPUs (AMD EPYC).", "VASP, BEEF-vdW single point with band energies (15 atoms, 4×4×4 k-mesh, bands at 52 k-points): 2.4 min on 32 vCPUs (AMD EPYC).", "Together these used 4.6 vCPU-hours."]}}